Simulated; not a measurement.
{"formula": "CaCoZn11", "space_group": "C2/m", "property": "plasma frequency and Fermi velocity", "method": {"name": "r²SCAN", "program": "The DFT code and BoltzTraP2 26.3.1", "known_error": "In our tests on 28 metals, its plasma frequencies missed the measured ones by 13% in the median and were mostly too high, most of all in the magnets Fe and FeSn, at 1.7 and 2.6 times the measured."}, "notes": ["BoltzTraP2 interpolated the bands from 8744 irreducible k-points. The sums over the Fermi surface are at 300 K, without spin–orbit coupling. The plasma frequency is Drude's, unscreened. All electrons are taken to have one mean free path λ, which isn't calculated. Correlations that make electrons heavier are left out.", "These are the figures of the magnetic order that is given, and can change much with that order.", "The remaining notes are on the crystal's structure and ground state.", "r²SCAN puts the magnetic metals Cr, Fe and Co too low in energy beside many of their compounds, so one that has been made can seem unstable, most of all where that element is among its competing phases.", "r²SCAN can give a metal moments that are too large, or that the real one lacks, and can choose the wrong order."], "structure": {"cell": {"a": 5.007, "b": 12.504, "c": 6.703, "beta": 112.04}, "sites": [["Ca", "2a", 0, 0, 0], ["Co", "2d", 0, 0.5, 0.5], ["Zn", "2c", 0, 0, 0.5], ["Zn", "4e", 0.25, 0.25, 0], ["Zn", "8j", 0.103, 0.3908, 0.2243], ["Zn", "8j", 0.1971, 0.1726, 0.3588]], "relaxed_in": "r²SCAN", "starting_structure": "a calculated one from the Alexandria database"}, "values": {"plasma_frequency_eV": 3.76, "rms_fermi_velocity_1e5_m_per_s": 4.89, "resistivity_times_mean_free_path_1e-16_ohm_m2": 19.2, "lowest_plasma_frequency_eV": 2.53, "highest_plasma_frequency_eV": 4.47, "resistivity_times_mean_free_path_along_best_axis_1e-16_ohm_m2": 14.5, "resistivity_times_mean_free_path_along_worst_axis_1e-16_ohm_m2": 33.7}, "ground_state": {"method": "r²SCAN", "program": "dft", "energy_above_hull_meV_per_atom": 50, "magnetic_order": "antiferromagnetic"}, "notes_on_the_results": {"notes": ["The plasma frequency is 4.47 eV at 2° from a, 4.00 at 2° from the normal to the ab plane and 2.53 along b, with a root mean square of 3.76. On their own k-mesh, these sums have 0.34 states per eV and atom at the Fermi level.", "The resistivity times λ is 14.5 × 10⁻¹⁶ Ω m² at 8° from a, 17.4 at 8° from the normal to the ab plane and 33.7 along b, with a harmonic mean of 19.2."]}, "run_times": {"this_property": ["r²SCAN single point with band energies, 28 runs (26 atoms, 240 k-points, spin-polarised): from 78 s (bands at 72 k-points) to 4.7 min (bands at 673 k-points) on 16 vCPUs (AMD EPYC), summing to 1.7 h.", "BoltzTraP2, band interpolation and Boltzmann transport, 4 runs (26 atoms, 18 bands): from 5 s (72 irreducible k-points) to 13 s (1,180 irreducible k-points) on 4 vCPUs (AMD EPYC), summing to 30 s.", "BoltzTraP2, band interpolation and Boltzmann transport, 2 runs (26 atoms, 18 bands): 32 s (3,196 irreducible k-points) and 5.2 min (8,744 irreducible k-points) on 32 vCPUs (AMD EPYC).", "Together these used 30 vCPU-hours."]}}